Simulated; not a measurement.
{"formula": "La4SiBiTe2", "space_group": "P2/m", "property": "optical response and colour of a metal", "method": {"name": "r²SCAN+rVV10", "program": "dft", "known_error": "In our tests on 21 metals, its reflectance near 633 nm missed the measured one by 4 percentage points in the median, but by 19 to 28 in copper, TiN and AuAl₂, and in an earlier test by 38 in VN."}, "notes": ["The spectrum is that of independent particles, without local fields or spin–orbit coupling. The free electrons' damping isn't calculated, but taken as 0.1 eV. The transitions between bands are smeared by 0.1 eV, and their lifetimes, which would smooth peaks and dips, are left out.", "A reflectance is a flat surface's at normal incidence, and the colour is that of its mirror reflection in daylight. They and ε are means over polarisations. The film is free-standing and has that mean ε, and the sunlight is AM1.5G. The sphere is far smaller than the wavelength, and a value for a range is a mean over photon energy. The dip is the lowest clear local minimum from 390 to 750 nm, and its place is only rough.", "r²SCAN+rVV10 misplaces the f levels of La, so the transitions from or to them are unreliable.", "The lowest plasmon is taken as the first energy at which ε₁ rises through zero with an ε₂ under 2, or under 5 if that zero is sharp. The strongest peak of energy loss can lie far higher."], "values": {"unscreened_plasma_energy_of_free_electrons_eV": 3.02, "least_unscreened_plasma_energy_over_polarisations_eV": 2.95, "polarisation_of_plasmon_and_onset": "none, as they are those of the mean ε", "lowest_plasmon_eV": 0.82, "interband_onset_eV": null, "width_of_clear_window_above_plasmon_eV": 0.14, "reflectance_percent": {"450 nm": 34, "550 nm": 34, "633 nm": 31, "650 nm": 31}, "permittivity_at_633_nm": {"ε1": 7.4, "ε2": 7.0}, "dip_in_reflectance": {"wavelength_nm": 620, "reflectance_percent": 31}, "interband_ε2": {"0.5 eV": 0.69, "0.75 eV": 0.29, "1 eV": 1.5, "1.25 eV": 6.0, "1.5 eV": 8.7, "2 eV": 6.8, "3 eV": 9.2, "5 eV": 9.4}, "colour_CIELAB": {"L*": 64, "a*": -2, "b*": -2, "C*": 3}, "sunlight_absorbed_by_an_opaque_piece_percent": 65, "daylight_through_a_10_nm_film_percent": 45, "width_of_hyperbolic_range_eV": 0.0, "absorption_of_a_small_sphere_in_water_um2_per_um3": {"400 to 700 nm": 12, "700 to 1350 nm": 5.0}, "mean_interband_ε2_from_800_to_2500_nm": 3.4}, "structure": {"cell": {"a": 7.922, "b": 4.551, "c": 7.934, "beta": 109.25}, "sites": [["La", "2m", 0.2367, 0, 0.7595], ["La", "2n", 0.23, 0.5, 0.2314], ["Si", "1a", 0, 0, 0], ["Bi", "1f", 0, 0.5, 0.5], ["Te", "1e", 0.5, 0.5, 0], ["Te", "1g", 0.5, 0, 0.5]], "relaxed_in": "r²SCAN+rVV10", "starting_structure": "a calculated one from the Alexandria database"}, "ground_state": {"method": "r²SCAN+rVV10", "program": "dft", "energy_above_hull_meV_per_atom": 19, "magnetic_order": "none"}, "notes_on_the_results": {"notes": ["The free electrons' plasma energy is 3.02 eV (3.1 along b, 3.0 nearly perpendicular to the bc plane and 3.0 at 6° from c). With the transitions between bands, the lowest plasmon lies at 0.82 eV, where the mean ε₁ rises through zero and ε₂, with the free electrons' part, is 2.0. With such a loss a zero counts only if its width is under a fifth of its energy, and this one's width is 0.10 eV, which depends on the assumed damping.", "Up to 8 eV, the mean ε₂ of the transitions between bands has local peaks of 8.6 at 1.6 eV and 10 at 4.8 eV. It is already over 1 at 0.3 eV, the lowest energy that is looked at, so no onset is given. But it falls under 1 higher up. Counting only energies below 5 eV, it stays there longest from 0.46 eV, and that stretch ends at 0.95 eV. It stays under 1 from the plasmon up to 0.95 eV, which is a clear window of 0.14 eV.", "At 633 nm, depending on the polarisation, the reflectance runs from 29 to 33%, a contrast of 4 points.", "Between 0.5 and 5 eV, a small sphere of it in water absorbs with its most prominent peak at 0.75 eV, where its cross-section for each volume is 30 μm² per μm³ and ε is −3.6 + 2.5i for the polarisation that absorbs most. By 5 eV that cross-section has risen further, to 49. The sphere's plasmon needs ε₁ near −3.5 and a small ε₂.", "From 4.95 eV to 5.83 eV, ε₁ is negative for one polarisation and positive for another. But to count as hyperbolic it has to be larger in size than ε₂ in both, and no such range is 0.05 eV wide. Within that stretch it comes nearest at 5.74 eV, where ε is −0.79 + 9.0i along b and 0.84 + 9.0i at 20° from c."]}, "run_times": {"this_property": ["r²SCAN+rVV10 single point with independent-particle optics (8 atoms, 240 k-points, 120-point k-mesh for the optics, 169 bands, k·p interpolation between the k-points): 48 s on 16 vCPUs (AMD EPYC)."]}}